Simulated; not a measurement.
{"formula": "Cu5Zn2", "space_group": "C2/c", "property": "optical response and colour of a metal", "method": {"name": "r²SCAN", "program": "dft", "known_error": "In our tests on 21 metals, its reflectance near 633 nm missed the measured one by 4 percentage points in the median, but by 19 to 28 in copper, TiN and AuAl₂, and in an earlier test by 38 in VN."}, "notes": ["The spectrum is that of independent particles, without local fields or spin–orbit coupling. The free electrons' damping isn't calculated, but taken as 0.1 eV. The transitions between bands are smeared by 0.1 eV, and their lifetimes, which would smooth peaks and dips, are left out.", "A reflectance is a flat surface's at normal incidence, and the colour is that of its mirror reflection in daylight. They and ε are means over polarisations. The film is free-standing and has that mean ε, and the sunlight is AM1.5G. The sphere is far smaller than the wavelength, and a value for a range is a mean over photon energy.", "r²SCAN puts the filled d bands of Cu too high, so any transitions from them begin too low, in a true metal by some tenths of an eV.", "The lowest plasmon is taken as the first energy at which ε₁ rises through zero with an ε₂ under 2, or under 5 if that zero is sharp. The strongest peak of energy loss can lie far higher. Over 8 eV ε₁ often grazes zero, so the plasmon can be many eV wide, and another zero could have counted. Its energy hasn't been tested against measurement."], "values": {"unscreened_plasma_energy_of_free_electrons_eV": 8.24, "least_unscreened_plasma_energy_over_polarisations_eV": 7.2, "polarisation_of_plasmon_and_onset": "in the direction in which the crystal conducts best", "lowest_plasmon_eV": 12.31, "interband_onset_eV": null, "reflectance_percent": {"450 nm": 61, "550 nm": 79, "633 nm": 88, "650 nm": 89}, "permittivity_at_633_nm": {"ε1": -21, "ε2": 7.2}, "interband_ε2": {"0.5 eV": 37, "0.75 eV": 25, "1 eV": 19, "1.25 eV": 24, "1.5 eV": 21, "2 eV": 6.0, "3 eV": 6.3, "5 eV": 6.6}, "plasmonic_quality_−ε1/ε2_at_633_nm": 2.9, "colour_CIELAB": {"L*": 92, "a*": 1, "b*": 15, "C*": 15}, "sunlight_absorbed_by_an_opaque_piece_percent": 18, "daylight_through_a_10_nm_film_percent": 38, "width_of_hyperbolic_range_eV": 0.0, "absorption_of_a_small_sphere_in_water_um2_per_um3": {"400 to 700 nm": 24, "700 to 1350 nm": 1.6}, "mean_interband_ε2_from_800_to_2500_nm": 25}, "structure": {"cell": {"a": 11.442, "b": 4.412, "c": 6.656, "beta": 93.46}, "sites": [["Cu", "4e", 0, 0.1693, 0.25], ["Cu", "8f", 0.1439, 0.1693, 0.9649], ["Cu", "8f", 0.2145, 0.3292, 0.3191], ["Zn", "8f", 0.0751, 0.3263, 0.6057]], "relaxed_in": "r²SCAN", "starting_structure": "a calculated one from the Alexandria database"}, "ground_state": {"method": "r²SCAN", "program": "dft", "energy_above_hull_meV_per_atom": 8, "magnetic_order": "none"}, "notes_on_the_results": {"notes": ["The free electrons' plasma energy is 8.24 eV (9.3 at 44° from a, 8.1 along b and 7.2 at 40° from c). The plasmon is given for light polarised in the direction in which the crystal conducts best. With the transitions between bands, the lowest plasmon lies at 12.31 eV, where that polarisation's ε₁ rises through zero and ε₂, with the free electrons' part, is 1.4.", "Up to 8 eV, the mean ε₂ of the transitions between bands has local peaks of 26 at 1.3 eV and 7.4 at 4.1 eV. For light polarised in the direction in which the crystal conducts best, the ε₂ of the transitions between bands is already over 1 at 0.3 eV, the lowest energy that is looked at, so no onset is given. A clear window, in which it stays under 1 just above the plasmon, is looked for only where the plasmon lies under 5 eV.", "At 633 nm, depending on the polarisation, the reflectance runs from 85 to 93%, a contrast of 8 points.", "Between 0.5 and 5 eV, a small sphere of it in water absorbs with its most prominent peak at 3.55 eV, where its cross-section for each volume is 62 μm² per μm³ and ε is −2.9 + 5.3i for the polarisation that absorbs most. By 5 eV that cross-section has risen further, to 80. The sphere's plasmon needs ε₁ near −3.5 and a small ε₂."]}, "run_times": {"this_property": ["r²SCAN single point with independent-particle optics (14 atoms, 384 k-points, 177 bands, k·p interpolation between the k-points): 3.2 min on 16 vCPUs (Intel Xeon)."]}}